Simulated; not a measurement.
{"material": "ZrSSe on WSe₂", "family": "stacked monolayers of transition-metal dichalcogenides", "design": {"first": "WSe2", "second": "ZrSSe"}, "what": "The band offsets of one monolayer on another. The barrier for an electron is the second sheet's conduction edge less the first's, and for a hole the first's valence edge less the second's. Where a sheet's two faces are of different elements, the one named last faces the other sheet. A polar sheet's free structure may be given either way up. No sheet's stability was tested. Structures are Cartesian, in Å.", "method": "Each free sheet is relaxed in r²SCAN+rVV10 within its structure type, after a rough relaxation in PBEsol. Its band edges against the vacuum are HSE06's, with r²SCAN's shift by spin–orbit coupling. A slightly strained common cell, relaxed in r²SCAN+rVV10, adds the dipole that joining makes. It stands for a twisted or incommensurate stack, on which the spacing and binding depend. The sheets' mixing of states and screening of each other are left out, as are excitons, and an alloy is one ordered cell. All is in VASP, without spin polarisation.", "check_against_measurements": {"summary": "Five measured barriers for electrons, all between dichalcogenides of Mo, W or Pt, were missed by 0.07 eV on average, and the difference between two that share a sheet by 0.13 eV, against 0.29 for predicting no change. Three are differences of excitons' energies that neglect their binding, so are probably too small (Baranowski 2017, Catanzaro 2023, Zhao 2024), one is converted from a valence offset (Li 2021, with Goryca 2019's gaps), and the only one from tunnelling spectra was missed by 0.26 eV (Zhang 2025). No polar sheet, no sheet of Zr, Hf or Pd, and no gap or binding energy was checked.", "properties": {"barrier for electrons": {"bar": "missed, with only five measured junctions and four independent changes, where it asks for six of each (their error in a change was 0.13 eV, against 0.29 for predicting none)", "least_change_taken_as_resolved": "0.3 eV"}}, "failed": {"barrier for holes": "an error in a change of 1.12 eV, against a bar of 0.35 and 1.07 for predicting no change, mostly through three doubtful measurements among nine"}}, "first": {"name": "WSe2", "formula": "WSe2", "structure_type": "trigonal prisms, like MoS₂", "edges_against_the_facing_vacuum_eV": {"r2SCAN": {"valence": -5.308, "conduction": -3.622}, "HSE06": {"valence": -5.493, "conduction": -3.472}, "HSE06_with_spin_orbit_shift": {"valence": -5.248, "conduction": -3.527}}, "edges_in_this_cell's_zone": ["K", "K"], "gap_eV": 1.72, "least_direct_gap_eV": 1.72, "vacuum_rise_from_far_to_facing_side_eV": -0.0, "before_relaxing": {"symbols": ["Se", "W", "Se"], "cell": [[3.3667, 0.0, 0.0], [-1.68335, 2.915648, 0.0], [0.0, 0.0, 17.362545]], "positions": [[-0.0, 1.943765, 7.0], [0.0, 0.0, 8.681272], [-0.0, 1.943765, 10.362545]]}, "relaxed": {"symbols": ["Se", "W", "Se"], "cell": [[3.304491, 0.0, 0.0], [-1.652245, 2.861773, 0.0], [0.0, 0.0, 17.333978]], "positions": [[-0.0, 1.907849, 7.0], [-0.0, 0.0, 8.666989], [-0.0, 1.907849, 10.333978]]}}, "second": {"name": "ZrSSe", "formula": "ZrSeS", "structure_type": "octahedra, like CdI₂", "edges_against_the_facing_vacuum_eV": {"r2SCAN": {"valence": -6.253, "conduction": -5.174}, "HSE06": {"valence": -6.505, "conduction": -5.016}, "HSE06_with_spin_orbit_shift": {"valence": -6.389, "conduction": -5.012}}, "edges_in_this_cell's_zone": ["Γ", "M"], "gap_eV": 1.376, "least_direct_gap_eV": 1.981, "vacuum_rise_from_far_to_facing_side_eV": 0.084, "before_relaxing": {"symbols": ["S", "Zr", "Se"], "cell": [[3.6751, 0.0, 0.0], [-1.83755, 3.18273, 0.0], [0.0, 0.0, 17.151943]], "positions": [[-0.0, 2.12182, 7.0], [0.0, 0.0, 8.450097], [1.83755, 1.06091, 10.151943]]}, "relaxed": {"symbols": ["S", "Zr", "Se"], "cell": [[3.73564, 0.0, 0.0], [-1.86782, 3.235159, 0.0], [0.0, 0.0, 17.006284]], "positions": [[-0.0, 2.156773, 7.0], [-0.0, 0.0, 8.38677], [1.86782, 1.078386, 10.006284]]}}, "alignment": "type II, with electrons in ZrSSe and holes in WSe₂, 0.35 eV apart", "barriers_from_first_into_second_eV": {"electron": -1.368, "hole": 1.024}, "stack": {"principal_strains": [[-0.0104, -0.0104], [0.0108, 0.0108]], "spacing_A": 3.447, "rigid_binding_meV_per_A2": 15.67, "rise_of_second_sheet_by_the_dipole_eV": 0.117, "before_relaxing": {"symbols": ["Se", "W", "Se", "Se", "W", "Se", "Se", "W", "Se", "Se", "W", "Se", "S", "Zr", "Se", "S", "Zr", "Se", "S", "Zr", "Se"], "cell": [[6.540018, 0.0, 0.0], [-3.270008, 5.663821, 0.0], [0.0, 0.0, 23.616262]], "positions": [[-0.0, 1.887941, 7.0], [0.0, 0.0, 8.666989], [-0.0, 1.887941, 10.333978], [-1.635004, 4.719851, 7.0], [-1.635004, 2.831911, 8.666989], [-1.635004, 4.719851, 10.333978], [3.270009, 1.887941, 7.0], [3.270009, 0.0, 8.666989], [3.270009, 1.887941, 10.333978], [1.635004, 4.719851, 7.0], [1.635005, 2.831911, 8.666989], [1.635004, 4.719851, 10.333978], [2.490006, 0.17, 16.616262], [3.580009, 2.05794, 15.229492], [1.400003, 2.057941, 13.609978], [-0.780003, 2.05794, 16.616262], [0.31, 3.945881, 15.229492], [-1.870005, 3.945881, 13.609978], [2.490006, 3.94588, 16.616262], [0.31, 0.17, 15.229492], [4.670012, 0.17, 13.609978]]}, "relaxed": {"symbols": ["Se", "W", "Se", "Se", "W", "Se", "Se", "W", "Se", "Se", "W", "Se", "S", "Zr", "Se", "S", "Zr", "Se", "S", "Zr", "Se"], "cell": [[6.540018, 0.0, 0.0], [-3.270008, 5.663821, 0.0], [0.0, 0.0, 23.782915]], "positions": [[-0.000535, 1.888072, 7.000501], [-0.000915, 0.000575, 8.68071], [-0.004003, 1.888292, 10.363832], [-1.634764, 4.720454, 7.0], [-1.635815, 2.832654, 8.681246], [-1.633037, 4.724864, 10.355866], [3.27014, 1.888114, 7.000486], [3.272049, 0.001133, 8.680659], [3.271143, 1.888471, 10.366144], [1.635224, 4.719048, 7.000233], [1.634785, 2.8297, 8.681677], [1.636087, 4.714584, 10.360493], [2.489918, 0.169807, 16.782137], [3.580475, 2.058227, 15.415264], [1.401317, 2.058564, 13.80566], [-0.778395, 2.057463, 16.782915], [0.310184, 3.945702, 15.411484], [-1.871776, 3.940591, 13.812749], [2.489118, 3.946119, 16.78235], [0.310031, 0.170411, 15.410128], [4.668825, 0.173607, 13.808406]]}}, "run_times": ["r²SCAN+rVV10 relaxation of a free sheet in VASP, on 10×10 k-points (3 atoms): 314 s on 16 vCPUs (Intel Xeon).", "r²SCAN and HSE06 bands of a free sheet in VASP, on 18×18 k-points (3 atoms): 209 s on 16 vCPUs (Intel Xeon).", "r²SCAN bands of a free sheet with spin–orbit coupling in VASP, on 36×36 k-points (3 atoms): 575 s on 16 vCPUs (AMD EPYC).", "r²SCAN+rVV10 relaxation of a free sheet in VASP, on 9×9 k-points (3 atoms): 398 s on 16 vCPUs (AMD EPYC).", "r²SCAN and HSE06 bands of a free sheet in VASP, on 12×12 k-points (3 atoms): 125 s on 16 vCPUs (Intel Xeon).", "r²SCAN bands of a free sheet with spin–orbit coupling in VASP, on 24×24 k-points (3 atoms): 272 s on 16 vCPUs (AMD EPYC).", "r²SCAN+rVV10 search for the stack's spacing in VASP, on 4×4 k-points (21 atoms): 1,058 s on 16 vCPUs (AMD EPYC).", "r²SCAN+rVV10 relaxation of the stack in VASP, on 4×4 k-points (21 atoms): 598 s on 16 vCPUs (AMD EPYC).", "r²SCAN+rVV10 energy and dipole of the stack in VASP, on 4×4 k-points (21 atoms): 333 s on 16 vCPUs (AMD EPYC).", "r²SCAN+rVV10 energy and dipole of the stack's lower sheet in VASP, on 4×4 k-points (12 atoms): 141 s on 16 vCPUs (AMD EPYC).", "r²SCAN+rVV10 energy and dipole of the stack's upper sheet in VASP, on 4×4 k-points (9 atoms): 194 s on 16 vCPUs (AMD EPYC)."]}